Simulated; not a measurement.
{"formula": "C19H12ClF3O3", "space_group": "P-1", "property": "Bader charges", "method": {"name": "r²SCAN+rVV10, with Bader's analysis of an all-electron density by linearised augmented plane waves (LAPW), on the structure that was relaxed by PAW", "program": "dft", "known_error": "We give no figure for the error by LAPW, which is used since the crystal has a C–C bond under 1.3 Å. How the electrons of a short C–C bond, triple or double, are divided between its two carbons is sensitive to the method and the basis, so those carbons' own charges are less sure than an element's mean."}, "notes": ["Sites are numbered by element in the order of the structure's list, and are given only where an element's atoms differ by 0.05 e or more.", "A Bader charge is not an oxidation state: in a salt it's usually smaller, and in an alloy it also counts how the atoms share the space.", "Our own script averages the atoms' charges, and gives any maximum of the density on a bond between two like atoms of a non-metal or metalloid to those atoms.", "The remaining notes are on the crystal's structure and ground state.", "In a crystal of molecules, the gap in r²SCAN+rVV10 was typically 35 to 45% narrower than by G₀W₀ in our tests."], "values": {"mean_charges_e": {"C": 0.22, "H": 0.13, "O": -1.18, "Cl": -0.25, "F": -0.68}, "charges_of_unlike_sites_e": {"C1": 0.02, "C2": -0.34, "C3": 0.02, "C4": 0.56, "C5": 0.0, "C6": 1.82, "C7": 0.0, "C8": 0.0, "C9": 0.57, "C10": -0.03, "C11": -0.03, "C12": 0.0, "C13": 0.03, "C14": 0.88, "C15": 0.01, "C16": 0.0, "C17": 0.64, "C18": 0.07, "C19": 0.03, "H1": 0.05, "H2": 0.19, "H3": 0.07, "H4": 0.05, "H5": 0.06, "H6": 0.09, "H7": 0.11, "H8": 0.07, "H9": 0.05, "H10": 0.07, "H11": 0.65, "H12": 0.1, "O1": -1.14, "O2": -1.2, "O3": -1.2}, "mean_basin_volumes_Å3": {"C": 10.1, "H": 5.7, "O": 15.3, "Cl": 31.5, "F": 15.1}}, "structure": {"cell": {"a": 7.941, "b": 9.191, "c": 12.078, "alpha": 89.63, "beta": 112.01, "gamma": 105.02}, "sites": [["C", "2i", 0.0918, 0.2152, 0.233], ["C", "2i", 0.1187, 0.1995, 0.1428], ["C", "2i", 0.1488, 0.6425, 0.3421], ["C", "2i", 0.1518, 0.1779, 0.0346], ["C", "2i", 0.1751, 0.6382, 0.2353], ["C", "2i", 0.1795, 0.7865, 0.5268], ["C", "2i", 0.2009, 0.7804, 0.4093], ["C", "2i", 0.2381, 0.2069, 0.8313], ["C", "2i", 0.2514, 0.3346, 0.8991], ["C", "2i", 0.2549, 0.7713, 0.1951], ["C", "2i", 0.2671, 0.6298, 0.0239], ["C", "2i", 0.2792, 0.9145, 0.3703], ["C", "2i", 0.2762, 0.2214, 0.7281], ["C", "2i", 0.2916, 0.7711, 0.0829], ["C", "2i", 0.3046, 0.4814, 0.8635], ["C", "2i", 0.3058, 0.9093, 0.2637], ["C", "2i", 0.3162, 0.6217, 0.9265], ["C", "2i", 0.3296, 0.3648, 0.6935], ["C", "2i", 0.3456, 0.4929, 0.7601], ["H", "2i", 0.0206, 0.1148, 0.9617], ["H", "2i", 0.0688, 0.2284, 0.3134], ["H", "2i", 0.0881, 0.539, 0.3731], ["H", "2i", 0.132, 0.5294, 0.1842], ["H", "2i", 0.1992, 0.0948, 0.8584], ["H", "2i", 0.2196, 0.527, 0.0588], ["H", "2i", 0.2573, 0.115, 0.0505], ["H", "2i", 0.2651, 0.122, 0.6755], ["H", "2i", 0.3192, 0.0221, 0.423], ["H", "2i", 0.3683, 1.0118, 0.2326], ["H", "2i", 0.3796, 0.8335, 0.9364], ["H", "2i", 0.3882, 0.6039, 0.7325], ["O", "2i", 0.2164, 0.3249, 0.0003], ["O", "2i", 0.3481, 0.8955, 0.0454], ["O", "2i", 0.3799, 0.748, 0.8833], ["Cl", "2i", 0.3769, 0.3833, 0.5641], ["F", "2i", 0.0831, 0.653, 0.5475], ["F", "2i", 0.0884, 0.8891, 0.5351], ["F", "2i", 0.3491, 0.8274, 0.62]], "relaxed_in": "r²SCAN+rVV10", "starting_structure": "a measured one from the Crystallography Open Database"}, "ground_state": {"method": "r²SCAN+rVV10", "program": "dft", "energy_above_hull_meV_per_atom": 324, "magnetic_order": "none"}, "notes_on_the_results": {"notes": ["The DFT code warned that the density is so flat near the carbons of a short C–C bond that a maximum could easily appear or vanish there, and that even a small error or strain could then change such an atom's charge by over 1 e.", "The basins leave out 3% of the cell, where the density is under 0.001 electrons per bohr³.", "The remaining notes are on the crystal's structure and ground state.", "Its volume ends 8% smaller than in the measured structure from which it began. The calculation leaves out thermal and zero-point expansion."]}, "run_times": {"this_property": ["r²SCAN+rVV10 all-electron LAPW single point with Bader charges (76 atoms, 60 k-points): 15 min on 16 vCPUs (Intel Xeon)."]}}